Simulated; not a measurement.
{"material": "amorphous SiO₂/largely crystalline HfO₂ with an oxide layer of 75% Sc and 25% Nb", "family": "dipole layers between amorphous silica and largely crystalline hafnia", "design": {"dopant": "Sc", "codopant": "Nb", "share": 25}, "added_cations_1e14_per_cm2": {"Nb": 1.81, "Sc": 5.44}, "method": "Learned potentials made this structure. NEP89 quenched the two films, and PET-MAD relaxed them, and then, with every mass set to 25 u, melted the middle of the stack at 5000 K, held it at 3200 K for 4.5 ps, cooled it to 1400 K in 9 ps and then to 100 K, and relaxed it. r²SCAN at 500 eV (PAW, Γ point, dipole correction) then relaxed it for up to 12 steps, towards 0.12 eV/Å. Atoms tagged 0 stayed where the potentials put them, and those tagged 2 moved as one body. The undoped stacks' and crystalline oxides' values were calculated beforehand in the DFT code, with the same PAW files. A threshold shift is the vacuum step of a blank, which is the same stack with a layer of HfO₂, less this stack's.", "check_against_measurements": "This method missed its check: for six elements, differences between mean shifts were 0.32 V off, where 0.25 was allowed and predicting no change gives 0.44. That supports a large change's direction, and not its size. The other quantities are unchecked. No measured shift was compared for Nb. Measured with Sc alone, in other stacks: −0.05 V for a whole film of its oxide, with fixed charge taken out (Adachi et al., ECS Transactions 11(4), 157, 2007).", "limits": "There is no silicon channel, gate metal or fixed charge, and the layer was put at the interface by hand. The potentials have no explicit long-range electrostatics. PET-MAD's energies favour large dipoles more than r²SCAN's do, so it probably exaggerates differences between layers. The slab's free faces can set its gap. The melt's height is fixed by an assumed volume for each oxide, which the added thickness mostly repeats.", "note": "This is one small glass. Its step scatters from glass to glass by 0.6 to 1.2 V, depending on the layer, so only the mean of many is a prediction. A state's shares are as the DFT code divides it among the atoms, and another division would give other shares.", "zero_of_the_shifts": "The blank only adds HfO₂ to HfO₂, which should shift nothing, yet its vacuum step lies 0.26 ± 0.05 V from that of the stack with no layer, for an unknown cause. So the zero of these shifts is unsure by about that much, and those from the blank were mostly more negative than the measured ones. This layer's mean shift is negative from the blank and positive from the stack with no layer, so the calculation doesn't show which way it moves a threshold.", "threshold_shift_of_all_cells_V": {"mean": -0.209, "standard_error": 0.058, "cells": 128, "mean_from_the_stack_with_no_layer": 0.055}, "r2SCAN": {"vacuum_step_hafnia_less_silica_eV": -0.623, "slab_gap_eV": 3.67, "highest_filled_state_shares": {"O": 0.95, "Si": 0.0, "Hf": 0.04, "Sc": 0.01, "Nb": 0.0}, "lowest_empty_state_shares": {"O": 0.31, "Si": 0.0, "Hf": 0.08, "Sc": 0.08, "Nb": 0.54}, "threshold_shift_V": -0.966, "largest_force_left_eV_per_angstrom": 0.088, "dopants": {"Nb": {"effective_coordination_number": 4.52, "oxygen_bond_angstrom": 1.899, "share_of_its_oxygens_on_Si": 0.22, "share_of_its_oxygens_on_Hf": 0.56}, "Sc": {"effective_coordination_number": 5.26, "oxygen_bond_angstrom": 2.087, "share_of_its_oxygens_on_Si": 0.3, "share_of_its_oxygens_on_Hf": 0.78}}, "Si_O_Si_bridges": 41, "oxygens_on_one_Si": 14, "O_O_bonds": 0}, "structure_from_the_learned_potentials": {"cell_angstrom": [10.5, 10.5, 29.0], "elements": "O Si O O Si O O O O O O O Si Si O O Si Si O O Si O O O O O O Si Si O Si Si O Si Si Si O Si O O O Si Si O O O O O Si Si O O Si Si O O O O O O Si O O O O Si O O O O Si O O O O Hf O O Hf O O O O O O O Hf O O O O O O Hf O O O O Hf O O O Hf Hf O O Hf Hf O O O O O O O O Hf O Hf O Hf Hf O Hf O Hf O Hf O Hf Hf O Hf O O Hf O Hf Hf O O Hf O Hf O O O O Sc O Sc O O Sc O Sc O O O Nb O Sc O Nb Sc O", "tags": "1110101000100111000001001001111110110001010111110001001000010100101100101222221122111122212121221122121111222111111212221222212121112121222112111111111111111111111111", "positions_angstrom": [[1.081, 3.759, 12.007], [1.04, 5.049, 11.002], [4.379, 5.927, 14.274], [10.174, 3.996, 5.439], [4.624, 9.113, 12.225], [6.128, 1.006, 5.917], [7.725, 3.19, 11.257], [4.032, 7.667, 8.54], [0.287, 7.834, 7.755], [8.171, 8.088, 8.105], [5.722, 2.712, 12.88], [9.475, 1.37, 5.83], [5.433, 10.312, 6.811], [3.384, 3.961, 9.756], [9.937, 8.501, 10.094], [10.309, 2.109, 10.391], [9.619, 8.668, 8.505], [2.504, 10.096, 7.073], [2.319, 4.42, 5.818], [2.261, 8.677, 6.271], [0.765, 8.012, 6.211], [6.911, 7.01, 10.173], [1.303, 0.606, 6.7], [10.314, 9.224, 5.6], [8.316, 6.866, 12.454], [5.412, 8.695, 6.494], [7.575, 3.194, 5.741], [0.295, 5.088, 15.206], [1.371, 7.219, 16.99], [4.847, 3.918, 10.524], [6.806, 6.897, 11.774], [8.833, 1.792, 10.996], [10.313, 4.584, 10.035], [4.936, 7.294, 7.236], [5.928, 2.934, 11.307], [1.255, 2.296, 11.184], [6.409, 2.52, 8.043], [6.594, 1.3, 9.105], [6.242, 6.45, 7.683], [2.476, 2.633, 10.103], [8.523, 5.543, 8.663], [0.586, 8.042, 11.18], [10.264, 0.127, 6.484], [8.064, 1.071, 9.752], [2.51, 5.214, 10.347], [2.801, 7.486, 16.218], [6.413, 5.374, 12.228], [5.904, 8.087, 12.352], [9.132, 2.937, 6.148], [0.816, 5.0, 6.071], [6.099, 10.469, 8.294], [2.03, 8.102, 10.46], [6.217, 2.586, 6.418], [9.75, 4.507, 8.537], [9.252, 9.519, 14.646], [9.269, 3.171, 7.752], [0.504, 5.069, 7.669], [4.152, 6.164, 6.36], [0.719, 6.55, 5.507], [4.283, 9.253, 10.659], [3.755, 4.588, 6.59], [0.449, 6.771, 15.652], [2.544, 9.824, 8.665], [3.454, 4.271, 8.154], [3.456, 8.397, 13.144], [7.463, 6.754, 8.676], [8.116, 7.292, 15.418], [9.032, 1.182, 12.452], [3.888, 0.28, 6.67], [4.923, 3.544, 6.092], [3.235, 8.675, 9.566], [9.679, 10.195, 7.947], [9.03, 0.545, 19.873], [2.589, 2.327, 21.541], [10.363, 2.319, 21.736], [3.993, 7.569, 22.031], [2.621, 0.57, 23.492], [7.872, 0.571, 23.492], [5.132, 1.13, 14.551], [1.248, 0.532, 19.333], [10.357, 5.816, 21.74], [7.867, 4.07, 23.506], [8.982, 3.998, 19.941], [3.788, 3.979, 19.921], [1.266, 5.878, 17.915], [6.523, 0.459, 19.543], [9.24, 4.066, 22.031], [2.617, 4.068, 23.501], [0.182, 0.564, 23.55], [5.907, 4.288, 16.248], [2.58, 5.813, 21.544], [5.946, 2.256, 17.968], [7.83, 5.814, 21.546], [7.685, 9.268, 15.946], [7.839, 2.33, 21.545], [10.363, 9.314, 21.732], [3.491, 3.009, 17.656], [6.332, 7.716, 19.854], [1.33, 2.318, 23.123], [7.869, 7.567, 23.496], [9.725, 4.358, 16.148], [5.428, 7.574, 23.561], [2.581, 5.558, 19.477], [8.364, 4.778, 12.748], [6.712, 0.492, 15.524], [3.897, 9.22, 18.054], [3.993, 4.07, 22.03], [6.581, 2.322, 23.128], [5.109, 9.318, 21.739], [1.123, 1.197, 14.96], [8.941, 5.674, 17.98], [7.543, 4.432, 14.391], [8.957, 7.674, 19.925], [8.909, 2.387, 17.977], [8.85, 9.734, 17.554], [0.178, 7.567, 23.556], [2.338, 2.44, 15.844], [5.433, 0.57, 23.553], [9.245, 7.565, 22.028], [5.426, 4.07, 23.56], [7.803, 9.286, 19.405], [3.998, 0.572, 22.027], [2.617, 7.567, 23.498], [6.577, 5.819, 23.131], [5.114, 2.322, 21.738], [2.378, 2.348, 19.298], [5.106, 5.822, 21.745], [2.43, 9.405, 19.37], [2.587, 9.317, 21.543], [7.52, 2.306, 19.437], [10.136, 4.081, 18.243], [3.768, 0.684, 19.636], [1.329, 9.314, 23.123], [6.397, 9.167, 17.714], [7.839, 9.317, 21.544], [5.136, 0.378, 17.967], [0.175, 4.066, 23.557], [9.25, 0.566, 22.026], [6.579, 9.319, 23.125], [4.06, 2.869, 14.749], [0.513, 6.449, 11.582], [1.325, 5.814, 23.127], [6.473, 4.174, 19.381], [5.103, 7.555, 18.373], [1.469, 1.059, 12.137], [5.541, 8.368, 15.38], [1.666, 4.279, 15.246], [5.718, 1.585, 10.431], [0.112, 0.308, 13.45], [4.002, 0.733, 16.164], [9.592, 7.658, 14.021], [0.306, 8.779, 12.596], [1.212, 4.014, 19.631], [7.72, 6.012, 19.496], [3.426, 7.499, 19.858], [5.445, 4.284, 14.223], [1.189, 8.487, 17.987], [4.91, 10.481, 12.982], [1.035, 2.389, 17.604], [5.197, 4.111, 17.957], [6.476, 6.213, 17.717], [10.104, 0.751, 18.133], [10.026, 5.41, 13.797], [4.029, 7.61, 14.781], [7.815, 5.507, 16.309], [4.029, 5.744, 18.062]]}, "structure_after_r2SCAN": {"cell_angstrom": [10.5, 10.5, 29.0], "elements": "O Si O O Si O O O O O O O Si Si O O Si Si O O Si O O O O O O Si Si O Si Si O Si Si Si O Si O O O Si Si O O O O O Si Si O O Si Si O O O O O O Si O O O O Si O O O O Si O O O O Hf O O Hf O O O O O O O Hf O O O O O O Hf O O O O Hf O O O Hf Hf O O Hf Hf O O O O O O O O Hf O Hf O Hf Hf O Hf O Hf O Hf O Hf Hf O Hf O O Hf O Hf Hf O O Hf O Hf O O O O Sc O Sc O O Sc O Sc O O O Nb O Sc O Nb Sc O", "tags": "1110101000100111000001001001111110110001010111110001001000010100101100101222221122111122212121221122121111222111111212221222212121112121222112111111111111111111111111", "positions_angstrom": [[1.081, 3.715, 11.99], [1.021, 5.022, 11.017], [4.139, 5.935, 14.068], [10.174, 3.996, 5.439], [4.563, 9.143, 12.169], [6.128, 1.006, 5.917], [7.654, 3.186, 11.183], [4.032, 7.667, 8.54], [0.287, 7.834, 7.755], [8.171, 8.088, 8.105], [5.675, 2.702, 12.829], [9.475, 1.37, 5.83], [5.433, 10.312, 6.811], [3.34, 3.937, 9.738], [9.928, 8.488, 10.09], [10.274, 2.113, 10.359], [9.619, 8.668, 8.505], [2.504, 10.096, 7.073], [2.319, 4.42, 5.818], [2.261, 8.677, 6.271], [0.765, 8.012, 6.211], [6.849, 7.051, 10.131], [1.303, 0.606, 6.7], [10.314, 9.224, 5.6], [8.21, 6.851, 12.382], [5.412, 8.695, 6.494], [7.575, 3.194, 5.741], [0.118, 5.054, 15.072], [1.147, 7.22, 16.827], [4.805, 3.881, 10.484], [6.703, 6.906, 11.721], [8.802, 1.806, 10.958], [10.294, 4.577, 10.039], [4.936, 7.294, 7.236], [5.881, 2.909, 11.259], [1.224, 2.267, 11.155], [6.409, 2.52, 8.043], [6.594, 1.3, 9.105], [6.242, 6.45, 7.683], [2.436, 2.605, 10.063], [8.523, 5.543, 8.663], [0.58, 8.02, 11.168], [10.264, 0.127, 6.484], [8.058, 1.052, 9.73], [2.486, 5.188, 10.349], [2.584, 7.458, 16.069], [6.278, 5.385, 12.126], [5.81, 8.086, 12.331], [9.132, 2.937, 6.148], [0.816, 5.0, 6.071], [6.099, 10.469, 8.294], [2.019, 8.09, 10.443], [6.217, 2.586, 6.418], [9.75, 4.507, 8.537], [9.045, 9.511, 14.494], [9.269, 3.171, 7.752], [0.504, 5.069, 7.669], [4.152, 6.164, 6.36], [0.719, 6.55, 5.507], [4.277, 9.28, 10.6], [3.755, 4.588, 6.59], [0.238, 6.746, 15.493], [2.544, 9.824, 8.665], [3.454, 4.271, 8.154], [3.328, 8.497, 13.037], [7.463, 6.754, 8.676], [7.931, 7.28, 15.277], [8.961, 1.227, 12.423], [3.888, 0.28, 6.67], [4.923, 3.544, 6.092], [3.22, 8.666, 9.55], [9.679, 10.195, 7.947], [8.775, 0.537, 19.685], [2.314, 2.306, 21.356], [10.088, 2.298, 21.551], [3.718, 7.548, 21.847], [2.346, 0.549, 23.308], [7.598, 0.55, 23.308], [4.991, 1.19, 14.433], [1.005, 0.509, 19.158], [10.082, 5.794, 21.556], [7.592, 4.049, 23.322], [8.728, 3.95, 19.759], [3.541, 3.956, 19.737], [1.032, 5.89, 17.754], [6.272, 0.434, 19.368], [8.965, 4.045, 21.847], [2.342, 4.046, 23.317], [-0.092, 0.543, 23.366], [5.658, 4.267, 16.089], [2.306, 5.792, 21.359], [5.722, 2.244, 17.808], [7.556, 5.792, 21.361], [7.475, 9.245, 15.8], [7.565, 2.308, 21.361], [10.089, 9.293, 21.548], [3.265, 2.975, 17.496], [6.063, 7.687, 19.678], [1.056, 2.297, 22.939], [7.595, 7.546, 23.312], [9.529, 4.338, 15.993], [5.154, 7.552, 23.376], [2.335, 5.539, 19.302], [8.209, 4.752, 12.678], [6.498, 0.491, 15.47], [3.67, 9.223, 17.857], [3.718, 4.049, 21.846], [6.307, 2.3, 22.944], [4.835, 9.297, 21.555], [0.943, 1.118, 14.903], [8.703, 5.635, 17.825], [7.352, 4.443, 14.295], [8.698, 7.653, 19.736], [8.668, 2.36, 17.781], [8.632, 9.704, 17.384], [-0.096, 7.546, 23.371], [2.165, 2.414, 15.712], [5.158, 0.549, 23.369], [8.97, 7.544, 21.844], [5.151, 4.049, 23.375], [7.563, 9.266, 19.23], [3.724, 0.551, 21.843], [2.343, 7.546, 23.314], [6.302, 5.798, 22.947], [4.839, 2.301, 21.554], [2.129, 2.322, 19.131], [4.832, 5.8, 21.56], [2.207, 9.398, 19.182], [2.313, 9.296, 21.358], [7.291, 2.279, 19.256], [9.898, 4.039, 18.079], [3.524, 0.666, 19.452], [1.055, 9.293, 22.939], [6.179, 9.135, 17.554], [7.565, 9.296, 21.359], [4.932, 0.354, 17.789], [-0.099, 4.044, 23.373], [8.975, 0.545, 21.841], [6.305, 9.298, 22.941], [3.834, 2.892, 14.546], [0.524, 6.438, 11.583], [1.051, 5.793, 22.943], [6.226, 4.162, 19.224], [4.863, 7.538, 18.183], [1.405, 1.008, 12.082], [5.337, 8.305, 15.279], [1.494, 4.264, 15.134], [5.69, 1.547, 10.412], [0.005, 0.267, 13.393], [3.788, 0.767, 15.984], [9.436, 7.65, 13.924], [0.255, 8.757, 12.573], [0.969, 3.996, 19.455], [7.457, 5.996, 19.321], [3.169, 7.492, 19.658], [5.226, 4.308, 14.092], [0.951, 8.509, 17.782], [4.894, 10.514, 12.889], [0.804, 2.37, 17.439], [4.962, 4.096, 17.812], [6.234, 6.196, 17.539], [9.88, 0.73, 17.942], [9.885, 5.334, 13.643], [3.818, 7.603, 14.643], [7.594, 5.496, 16.164], [3.79, 5.719, 17.893]]}, "run_times": ["melt and quench of 2 cells with the learned potential PET-MAD, 64 runs (166 atoms): 2,977 to 4,756 s each on 4 vCPUs (AMD EPYC, Intel Xeon).", "r²SCAN relaxation, 128 runs (166 atoms): 106 to 1,069 s each on 16 vCPUs (AMD EPYC, Intel Xeon).", "HSE06 single point, 4 runs (166 atoms): 467 to 502 s each on 16 vCPUs (AMD EPYC)."]}